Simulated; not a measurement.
{"formula": "Dy2O3", "space_group": "Ia-3", "property": "point defect", "of": {"defect": "P on Dy's site", "site": ["Dy", "24d", 0.2825, 0, 0.25]}, "method": {"name": "HSE06 supercell at one k-point, with the atoms relaxed from where r²SCAN left them after a search in PBEsol, and corrected for its size, with r²SCAN's changes of energy in a larger supercell of 160 atoms", "program": "VASP 6.6.1, with our DFT code for the band gap and the permittivities, and pydefect 0.10.1 for the correction", "known_error": "This sort of defect wasn't checked systematically, but donors' levels deeper than 0.1 eV were 0.3 eV from measured ones on average, and anion vacancies' 0.5 eV; those tests had no larger supercell and no relaxation in the hybrid. This method failed a later check on impurities of many sorts, though it would have passed without the cases in Ge. It missed 11 of 52 measured levels, and we allowed at most a fifth. With each missed one put at a band edge, it was off by 17% of the gap on average, and a guess of mid-gap by 24%. That leaves out 54 more, which it hadn't settled or hadn't been run for. Of the 33 in hosts other than Ge it missed 2, and was off by 9%, against that guess's 24%."}, "notes": ["Only the nearest neighbours are listed, so longer bonds may be left out. An element's sites are numbered in the order in which the structure lists them.", "The remaining notes are on the crystal's structure and ground state.", "Dy is calculated as trivalent, with its 4f electrons held in the core, so their moment and levels are left out. Its PAW file is pslibrary's, regenerated with an added f projector that was set by agreement with VASP.", "The gap in r²SCAN is usually too narrow, but the 4f levels that are left out, above all Pr's and Tb's, can really lie inside a wide gap, and make the real one narrower still."], "caution": "Some of these results are doubtful; see the notes after them.", "structure": {"cell": {"a": 10.598}, "sites": [["Dy", "8a", 0, 0, 0], ["Dy", "24d", 0.2825, 0, 0.25], ["O", "48e", 0.0986, 0.141, 0.6295]], "relaxed_in": "r²SCAN", "starting_structure": "a calculated one from the Materials Project"}, "values": {"host_band_gap_eV": 5.48, "stable_charges": [2, 0], "further_charges_may_be_stable": true, "transition_levels": [{"charges": "+2/0", "above_valence_band_eV": 3.76, "below_conduction_band_eV": 1.73}]}, "ground_state": {"method": "r²SCAN", "program": "our DFT code", "energy_above_hull_meV_per_atom": 0, "magnetic_order_without_4f_moments": "none"}, "notes_on_the_results": {"notes": ["Charges from +2 to 0 were calculated, in a supercell of 80 atoms whose images lie 10.6 Å apart. There, at one mean-value k-point, away from Γ, VASP relaxed 24 defect structures with PBEsol, and then, with r²SCAN, the best at each charge that the defect held. A relaxation stops, often at its first step in the second functional, once it is predicted to gain under 4 meV more in the first or 8 meV in the second, and that gain is counted. One that runs out of steps may have up to 50 meV left. The size correction (after Kumagai and Oba) uses a static permittivity of 12.8. Each of two sites of Dy had its own search through the charges. The numbers here are for the site Dy2, on which the defect costs least in r²SCAN, to within 0.05 eV, at a charge of 0.", "VASP then relaxed the perfect cell and three of the defect's structures in HSE06, on the same lattice. The perfect cell's atoms moved by up to 0.01 Å, which gained 0.01 eV, and the defect's structures were given the same moves beforehand. The valence-band top is the perfect cell's highest level, moved by r²SCAN's step from its k-point to the true top, and the gap of 5.5 eV is HSE06's by our DFT code. The 4f electrons of Dy are held in the core, so any band edge, level or trapping that they would bring is left out.", "With r²SCAN, VASP also relaxed the states that are stable or nearly so in a larger supercell, of 160 atoms whose images lie 15.0 Å apart, and corrected them likewise. That changed their energies by +0.01 eV at +2, +0.05 eV at +1 and +0.04 eV at 0. HSE06 wasn't run in that cell, and its energies at those charges are given the same changes.", "As the Fermi level rises through the gap, the defect's charge goes from +2 to 0. (+2/0) lies 3.76 eV above the valence-band top and 1.73 eV below the conduction-band bottom. It takes more than one electron at once (negative U), and there the charge +1 lies 0.97 eV higher. No negative state was found to be stable in the gap.", "Counting from the valence-band top, the study from r²SCAN's energies, in the same gap, has (+2/0) at 3.68 eV.", "At a charge of +2, it has 4 O at 1.55 to 1.58 Å, where Dy had 6 O at 2.25 to 2.33 Å (of which 2 O are now 3.04 Å away), and lies 0.4 Å off the site, and 2 O atoms have moved 0.9 Å towards the defect's site. At a charge of 0, it has 3 O at 1.66 Å, where Dy had 6 O at 2.25 to 2.33 Å (of which 3 O are now 2.92 to 3.24 Å away), and lies 0.5 Å off the site.", "The defect's own relaxation in HSE06 gained 0.04 eV at +2, 0.03 eV at +1 and 0.04 eV at 0.", "No run was made at a negative charge, since the search stops where PBEsol shows no level of the defect's own for more electrons, so such a state isn't ruled out.", "The levels on the other site are only for information, and are from r²SCAN's energies in the first supercell, counted from HSE06's valence-band top. On Dy1 it costs 1.81 eV more in mid-gap, and has (+2/+1) at 2.60 eV; (+1/0) at 2.64 eV.", "HSE06 often makes so wide a gap too narrow, by a few tenths of an eV or, in the widest, by over 2 eV, so levels may lie further from one edge or both than is given, and one just inside the true gap may be missed.", "The functionals r²SCAN, HSE06 and DD-RSH-CAM agree that this defect can turn positive (a donor level), and that it is stable at a charge of +2 and 0. A level counts here however deep it is, and needn't dope the crystal. Further charges may be stable in each. The one level that can be compared is (+2/0): r²SCAN, HSE06 and DD-RSH-CAM put it 67%, 69% and 71% of the way up their gaps, and differ by 4% of the gap. These results aren't independent: each hybrid starts from r²SCAN's structures and spins and tries no other charge, and r²SCAN takes HSE06's band edges.", "The remaining notes are on the crystal's structure and ground state.", "Only estimates put some other structures of this formula higher, so one may still be lower. They rest partly on a stored DFT result in VASP's r²SCAN+rVV10, shifted by a fit to the scale of our DFT code's r²SCAN, and partly on a structure that a learned potential relaxed, and DFT didn't."]}, "run_times": {"this_property": ["Our DFT code, r²SCAN single point (40 atoms, 3×3×3 k-mesh): 10 s on 4 vCPUs (AMD EPYC).", "Our DFT code, HSE06 single point with band energies (40 atoms, 2×2×2 k-mesh, bands at 2 k-points): 2.6 min on 16 vCPUs (AMD EPYC).", "Our DFT code, r²SCAN single point with band energies (40 atoms, 32 k-points, bands at 4 k-points): 18 s on 4 vCPUs (AMD EPYC).", "Our DFT code, r²SCAN DFPT Γ-point phonons, permittivity and Born charges with their ground state (40 atoms, 3×3×3 k-mesh): 9.3 min on 16 vCPUs (AMD EPYC).", "pydefect, finite-size charge corrections, 20 runs: 2 to 3 s each on 4 vCPUs (AMD EPYC), summing to 46 s.", "Its runs, timed or not, include those on the perfect crystal, and the semilocal search for the defect's structures."]}}